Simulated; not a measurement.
{"formula": "Ba4YSn3O12", "space_group": "Im-3m", "property": "magnetic ground state among collinear orders", "method": {"name": "r²SCAN", "program": "dft", "known_error": "On oxides and halides that come out as metals without a U in our tests, it told rightly whether a magnet has a net moment or is an antiferromagnet in 25 of 44, and gave moments to 32 of 38 that have no magnetic order. Its competing phases and elements may have used any of our builds. Put on one zero, their energies agreed within 0.13 meV per atom in nine of ten, but about one magnetic run in fifty ended in another state."}, "notes": ["The moments are spins alone, and a site's is that within a sphere whose radius is about 0.4 of its atom's shortest bond.", "A label such as O1 counts that element's sites, in the structure's order.", "The values with spin–orbit coupling rest on a further run, with no atom moved and the spins started along c. All the others leave it out.", "Without a U, r²SCAN can turn an insulating oxide or halide with moments into a metal.", "r²SCAN can give a metal moments that are too large, or that the real one lacks, and can choose the wrong order."], "caution": "Some of these results are doubtful; see the notes after them.", "values": {"magnetic_order": "ferromagnetic", "kind_of_order_is_decided_in_this_method": false, "net_moment_μB_per_formula_unit": 0.99, "magnetisation_T": 0.039, "site_moments_μB": {"O1": 0.1, "O2": 0.07}, "spin_polarisation_at_fermi_level_percent": -78, "whole_band_gap_of_the_insulating_spin_eV": 3.73, "with_spin_orbit": {"net_spin_moment_μB_per_formula_unit": 0.99}, "without_it_on_the_same_k_points": {"net_spin_moment_μB_per_formula_unit": 0.99}, "list_of_orders": [{"order": "parallel spins", "energy_meV_per_magnetic_atom": -1.2}, {"order": "no moments", "energy_meV_per_magnetic_atom": 0}]}, "structure": {"cell": {"a": 8.41}, "sites": [["Ba", "8c", 0.25, 0.25, 0.25], ["Y", "2a", 0, 0, 0], ["Sn", "6b", 0, 0.5, 0.5], ["O", "12d", 0.25, 0, 0.5], ["O", "12e", 0.262, 0, 0]], "relaxed_in": "r²SCAN", "starting_structure": "a calculated one from the Alexandria database"}, "ground_state": {"method": "r²SCAN", "program": "dft", "energy_above_hull_meV_per_atom": 22}, "notes_on_the_results": {"notes": ["By their coarse meshes of k-points, the list's energies can be several meV off.", "The polarisation is averaged over about 0.1 eV, and is negative since it favours the minority spin.", "The magnetic order is undecided, since the lowest states are too close to rank with confidence. One of them has no moments, and the values are for another.", "This is the lowest state found from eight collinear starts. The list's distances and energies, per O, are from rougher runs with fewer k-points, on the structure relaxed from parallel spins. With the full k-points, and relaxed only where that promised a gain, the best other state lies 1.2 meV per O higher.", "The ground state's Fermi level lies about 0.2 eV below a gap of about 3.5 eV, with 1 hole between them for every 20 atoms. A functional without exact exchange, or a high symmetry, can spread out a carrier that the real crystal traps. It is a half-metal, with its gap in the majority spin. The polarisation's average reaches an edge of that gap, so the polarisation isn't a half-metal's 100% in the other spin, and the crystal may only be near one."]}}